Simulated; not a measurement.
{"formula": "Si", "space_group": "P6_3/mmc", "property": "point defect", "of": {"defect": "P on Si's site"}, "method": {"name": "r²SCAN supercell at one k-point, searched from several starting structures in PBEsol, corrected for its size, and set against HSE06's band edges", "program": "VASP 6.6.1, with our DFT code for the band edges and the permittivity, and pydefect 0.10.1 for the correction", "known_error": "Twenty donors' levels were 0.15 eV from measured ones on average, but the seven deeper than 0.1 eV were 0.4 off and the worst 1.4; formation energies were 0.5 eV off for Schottky and Frenkel pairs, nearly all in halides, and a like calculation of neutral oxygen vacancies was 0.8 eV off."}, "notes": ["Charges from +1 to −1 were calculated, in a supercell of 48 atoms whose images lie 9.9 Å apart. There, at one mean-value k-point, away from Γ, VASP relaxed nine defect structures with PBEsol, and then, with r²SCAN, the best at each charge that the defect held. A relaxation stops, often at its first step in the second functional, once it is predicted to gain under 4 meV more in the first or 8 meV in the second, and that gain is counted. One that runs out of steps may have up to 50 meV left. The size correction (after Kumagai and Oba) uses a static permittivity of 11.4 to 12.3 by axis.", "Only the nearest neighbours are listed, so longer bonds may be left out."], "caution": "Some of these results are doubtful; see the notes after them.", "structure": {"cell": {"a": 3.833, "c": 6.341}, "sites": [["Si", "4f", "1/3", "2/3", 0.0631]], "relaxed_in": "r²SCAN", "starting_structure": "a calculated one from the Materials Project"}, "values": {"host_band_gap_eV": 0.97, "stable_charges": [1, 0], "transition_levels": [{"charges": "+1/0", "above_valence_band_eV": 0.94, "below_conduction_band_eV": 0.03, "kind": "shallow donor"}], "formation_energy_with_fermi_level_at_valence_band_top_eV": {"+1": -0.07, "0": 0.88}, "formation_energy_with_fermi_level_in_mid_gap_eV": 0.42, "growth_for_these_energies": {"favours_the_defect": "most", "chemical_potentials_from_elements_at_0_K_eV": {"P": -0.36, "Si": 0.0}, "in_equilibrium_with": ["the phases into which the crystal would decompose, in its place", "solid SiP from the Materials Project"]}}, "measured": ["Measured on Si (Fd-3m): defect level above the valence band 1.056 eV (for P, donor).", "Measured on Si (Fd-3m): defect level below the conduction band 44 meV (for P, donor, approximate).", "Measured on Si (Fd-3m): defect level below the conduction band 0.045 eV (for P, donor, 0/+)."], "ground_state": {"method": "r²SCAN", "program": "our DFT code", "energy_above_hull_meV_per_atom": 13, "magnetic_order": "none"}, "notes_on_the_results": {"notes": ["Aligned by the mean electrostatic potential, HSE06's valence-band top lies 0.26 eV below r²SCAN's, and its conduction-band bottom 0.09 eV above r²SCAN's, whose gap is 0.62 eV with the supercell's settings. Unless it is said below, a deep level stays put while those edges move, so its depth changes by that edge's shift.", "The level (+1/0) is shallow: no deeper state of its electron was found by a search that began in PBEsol, and a hydrogen-like model with a calculated band mass of 0.28 free-electron masses binds it by roughly 0.028 eV.", "At a charge of +1, it has 4 Si at 2.33 to 2.36 Å, where Si had 4 Si at 2.36 Å.", "These energies put the crystal 13 meV per atom above its competing phases of other formulas, which is within the functional's error, so it is taken as level with them, which narrows the chemical potentials' range or fixes them.", "At a charge of −1 the extra electrons spread widely from each of the search's usual starting structures that settled in PBEsol, whose conduction band lies too low. So four distorted starting structures were relaxed again at a k-point where that band lies 0.17 eV higher. None gave a settled structure with those electrons localised in the gap. A DX centre isn't ruled out.", "With the Fermi level at the valence-band top, the formation energy is 2.97 eV at a charge of −1. By these runs that charge is never stable, and in a larger cell the defect may not keep it.", "With the Fermi level less than 0.07 eV above the valence-band top its energy is below zero, so it would form until it had pushed the Fermi level back.", "The remaining notes are on the crystal's structure and ground state.", "Another structure of this formula, a measured one (COD 4104917) in space group Fd-3m, lies 13 meV per atom below the crystal.", "At its size, the gap in r²SCAN is typically 20 to 40% too narrow, by our tests, and can be under half the real one."]}, "run_times": {"this_property": ["Our DFT code, r²SCAN single point (4 atoms, 144 k-points): 10 s on 4 vCPUs (Intel Xeon).", "Our DFT code, HSE06 single point with band energies (4 atoms, 245 k-points, bands at 2 k-points): 12 s on 16 vCPUs (AMD EPYC).", "Our DFT code, r²SCAN single point with band energies (4 atoms, 320 k-points, bands at 4 k-points): 13 s on 4 vCPUs (Intel Xeon).", "Our DFT code, r²SCAN DFPT Γ-point phonons, permittivity and Born charges with their ground state (4 atoms, 320 k-points, 1,568-point k-mesh for the density and further k-points of its own for the field's response): 2.9 min on 4 vCPUs (Intel Xeon).", "pydefect, finite-size charge corrections, 8 runs: 2 s each on 4 vCPUs (AMD EPYC), summing to 16 s.", "Its runs, timed or not, include those on the perfect crystal, and any on an element, but not those behind its hull of competing phases."]}}